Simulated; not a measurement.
{"formula": "RhPSe", "space_group": "P2_13", "property": "point defect", "of": {"defect": "P vacancy"}, "method": {"name": "r²SCAN supercell at one k-point, searched from several starting structures in PBEsol, corrected for its size, and set against HSE06's band edges", "program": "VASP 6.6.1, with our DFT code for the band edges and the permittivity, and pydefect 0.10.1 for the correction", "known_error": "This sort of defect wasn't checked systematically, but donors' levels deeper than 0.1 eV were 0.4 eV from measured ones on average, and anion vacancies' 0.6 eV; formation energies were 0.5 eV off for Schottky and Frenkel pairs, nearly all in halides, and a like calculation of neutral oxygen vacancies was 0.8 eV off."}, "notes": ["Each charge's spin was chosen at a k-point that splits degenerate levels, and in PBEsol unless another came close there, so a higher one may be the true one.", "The remaining notes are on the crystal's structure and ground state.", "A real form can lie above another if it is made at high pressure or temperature. DFT can also misrank two forms, as r²SCAN puts rutile above anatase, and hcp Co above bcc.", "The gap in r²SCAN is typically 20 to 30% too narrow, by our tests."], "caution": "Some of these results are doubtful; see the notes after them.", "structure": {"cell": {"a": 5.826}, "sites": [["Rh", "4a", 0.0138, 0.0138, 0.0138], ["P", "4a", 0.6135, 0.6135, 0.6135], ["Se", "4a", 0.3847, 0.3847, 0.3847]], "relaxed_in": "r²SCAN", "starting_structure": "a calculated one from the Materials Project"}, "values": {"host_band_gap_eV": 1.85, "stable_charges": [1, 0, -1, -2], "further_charges_may_be_stable": true, "transition_levels": [{"charges": "+1/0", "above_valence_band_eV": 0.84, "below_conduction_band_eV": 1.0}, {"charges": "0/-1", "above_valence_band_eV": null, "below_conduction_band_eV": null}, {"charges": "-1/-2", "above_valence_band_eV": null, "below_conduction_band_eV": null}], "formation_energy_with_fermi_level_at_valence_band_top_eV": {"+1": 1.48, "0": 2.33, "-1": null, "-2": 4.98}, "formation_energy_with_fermi_level_in_mid_gap_eV": 2.33, "growth_for_these_energies": {"favours_the_defect": "most", "chemical_potentials_from_elements_at_0_K_eV": {"P": -1.07}, "in_equilibrium_with": ["solid RhSe₂ from the Materials Project", "solid Rh₂P from the Materials Project"]}, "opposite_growth": {"chemical_potentials_from_elements_at_0_K_eV": {"P": -0.23}, "in_equilibrium_with": ["solid RhP₃ from the Materials Project", "solid P₂Se₇ (structure by analogy)"], "adds_to_formation_energy_eV": 0.84}, "unpaired_electrons": {"+1": 0, "0": 1, "-1": 0, "-2": null}, "capture_of_a_carrier": {"charge_before": 1, "captures": "electron", "zero_phonon_line_eV": 1.0, "relaxation_energy_eV": 0.06, "mean_phonon_energy_meV": null, "huang_rhys_factor": null, "classical_barrier_to_nonradiative_capture_eV": null, "emission_peak_if_radiative_eV": 0.95, "emission_width_at_300_K_eV": 0.13}}, "ground_state": {"method": "r²SCAN", "program": "our DFT code", "energy_above_hull_meV_per_atom": 20, "magnetic_order": "none"}, "notes_on_the_results": {"notes": ["Charges from +3 to −3 were calculated, in a supercell of 48 atoms whose images lie 10.1 Å apart. There, at one mean-value k-point, away from Γ, VASP relaxed 21 defect structures with PBEsol, and then, with r²SCAN, the best at each charge that the defect held. A relaxation stops, often at its first step in the second functional, once it is predicted to gain under 4 meV more in the first or 8 meV in the second, and that gain is counted. One that runs out of steps may have up to 50 meV left. The size correction (after Kumagai and Oba) uses a static permittivity of 20.", "Aligned by the mean electrostatic potential, HSE06's valence-band top lies 0.29 eV below r²SCAN's, and its conduction-band bottom 0.18 eV above r²SCAN's, whose gap is 1.38 eV with the supercell's settings. Unless it is said below, a deep level stays put while those edges move, so its depth changes by that edge's shift.", "At a charge of −2 the electron has a wide orbital made of the band's own states, so that electron's energy is counted from the conduction-band bottom, and moves with it from r²SCAN to HSE06. It isn't clear whether one of its orbitals shifts with a band edge from r²SCAN to HSE06, which leaves its level (−1/−2) unsettled.", "At a charge of +1, its nearest Se (at first 2.31 Å away) moves about 0.4 Å inwards, and its 3 nearest Rh (at first 2.37 Å away) move about 0.1 Å outwards. At a charge of 0, with one unpaired electron and 35% of the atoms' spin on one Rh, its nearest Se (at first 2.31 Å away) moves about 0.35 Å inwards, and its 3 nearest Rh (at first 2.37 Å away) move about 0.1 Å outwards. At a charge of −1, its nearest Se (at first 2.31 Å away) moves about 0.25 Å inwards, and its 3 nearest Rh (at first 2.37 Å away) move about 0.05 Å outwards. At a charge of −2, with one unpaired electron and 72% of the atoms' spin on three Rh, its nearest Se (at first 2.31 Å away) moves about 0.25 Å inwards, and its 3 nearest Rh (at first 2.37 Å away) move about 0.05 Å outwards.", "At a charge of +1 the defect can capture an electron from the conduction-band bottom, which frees 1.00 eV. The atoms then move, by 1.0 amu^½ Å in mass-weighted distance, and give 0.06 eV to phonons, so the emission peaks at 0.95 eV. They relax too little within the cell for the phonons' energy to be told from noise, but by a classical estimate the band is 0.13 eV wide at half its height at 300 K. As it came, that energy is 29 meV, for a Huang–Rhys factor of 1.9, which is only for information. The two states' parabolas cross 4.0 eV up, which is the classical barrier to capture without light. Any error in HSE06's gap passes into these energies. With so little relaxation the barrier can't be told from noise either. In our tests in GaN, this method's emission peaks were 0.15 to 0.9 eV too low.", "The spin isn't settled, since with three unpaired electrons the charge of −2 lies only about 0.10 eV higher than with one. This method has missed carriers that trap themselves on low-spin Co in its oxides, so it may miss one on Rh here, and a level near a band edge may in truth be deeper.", "These numbers aren't settled, and are only for information. With the Fermi level at the valence-band top, the formation energy came out at 3.44 eV at a charge of −1. Counted from the valence-band top, the runs put the level (0/−1) at 1.12 eV and the level (−1/−2) at 1.53 eV.", "With the Fermi level at the valence-band top, the formation energy is 7.09 eV at a charge of −3. By these runs that charge is never stable, and in a larger cell the defect may not keep it.", "The remaining notes are on the crystal's structure and ground state.", "The crystal lies 20 meV per atom above another structure of this formula, one from Alexandria in space group Pca2_1."]}, "run_times": {"this_property": ["Our DFT code, r²SCAN single point (12 atoms, 54 k-points): 7 s on 4 vCPUs (AMD EPYC).", "Our DFT code, HSE06 single point with band energies (12 atoms, 5×5×5 k-mesh, bands at 3 k-points): 1.7 min on 16 vCPUs (AMD EPYC).", "Our DFT code, r²SCAN single point with band energies (12 atoms, 5×5×5 k-mesh, bands at 4 k-points): 11 s on 4 vCPUs (AMD EPYC).", "Our DFT code, r²SCAN DFPT Γ-point phonons, permittivity and Born charges with their ground state (12 atoms, 5×5×5 k-mesh, further k-points of its own for the field's response): 39 s on 16 vCPUs (AMD EPYC).", "pydefect, finite-size charge corrections, 26 runs: 2 to 3 s each on 4 vCPUs (AMD EPYC), summing to 53 s.", "Its runs, timed or not, include those on the perfect crystal, and any on an element, but not those behind its hull of competing phases."]}}